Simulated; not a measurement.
{"formula": "KLi4Pd3F12", "space_group": "Im-3", "property": "band gap", "method": {"name": "HSE06, without phonons or spin–orbit coupling", "program": "dft", "known_error": "In our tests HSE06 and r²SCAN disagreed on which magnets are half-metals, as on Co₂MnSi and Co₂FeSi, and we have no test of one spin's gap against measurement."}, "notes": ["HSE06 exaggerates a metal's splitting of the spins, and can make a half-metal of one that really has no such gap, or no moments.", "The calculation keeps the crystal's symmetry, so it could miss a gap that needs orbitals or charges to order, or atoms to pair.", "Spin–orbit coupling, which is left out, can open a gap in a partly filled 4d or 5d shell.", "The remaining notes are on the crystal's structure and ground state.", "Without a U, r²SCAN can turn an insulating oxide or halide with moments into a metal.", "r²SCAN can give a metal moments that are too large, or that the real one lacks, and can choose the wrong order."], "caution": "The crystal's structure or ground state is in some doubt; see the notes after the results.", "values": {"band_gap_eV": 0.0, "gap_of_one_spin_eV": 4.07, "sizes_of_the_largest_moments_within_atomic_spheres_μB": {"Pd": 0.21}}, "structure": {"cell": {"a": 7.616}, "sites": [["K", "2a", 0, 0, 0], ["Li", "8c", 0.25, 0.25, 0.25], ["Pd", "6b", 0, 0.5, 0.5], ["F", "24g", 0, 0.1792, 0.3124]], "relaxed_in": "r²SCAN", "starting_structure": "a calculated one from the Alexandria database"}, "ground_state": {"method": "r²SCAN", "program": "dft", "energy_above_hull_meV_per_atom": 7, "band_gap_eV": 0.0, "magnetic_order": "ferromagnetic", "kind_of_order_is_decided_in_this_method": false}, "notes_on_the_results": {"notes": ["It is a half-metal in HSE06: the majority spin has a gap of 4.07 eV, with the Fermi level about 1.0 eV above the gap's lower edge.", "In r²SCAN it is a half-metal too.", "The remaining notes are on the crystal's structure and ground state.", "The magnetic order is undecided, since the lowest states are too close to rank with confidence.", "The ground state's Fermi level lies less than 0.1 eV above a gap of about 0.3 eV, with 2 electrons between them for every 20 atoms, and about 0.2 eV below a gap of about 1.6 eV, with 1 hole between them for every 20 atoms. A functional without exact exchange, or a high symmetry, can spread out a carrier that the real crystal traps."]}, "run_times": {"this_property": ["HSE06 single point with band energies, 2 runs (20 atoms, 4×4×4 k-mesh, bands at 5 k-points, spin-polarised): 56 to 79 s each on 16 vCPUs (Intel Xeon).", "PBEsol+U single point, 2 runs (20 atoms, 3×3×3 k-mesh, spin-polarised): 7 to 8 s each on 4 vCPUs (Intel Xeon).", "PBEsol+U search for the lowest filling of the orbitals (20 atoms, 3×3×3 k-mesh, spin-polarised, light settings): 34 s on 4 vCPUs (Intel Xeon).", "Together these used 39 vCPU-minutes."]}}